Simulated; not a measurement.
{"property": "capture of carriers at a defect's level", "host": "α-quartz SiO₂", "formula": "SiO2", "space_group": "P3_221", "defect": "C on a site of O next to an interstitial F", "symbol": "C_O–F_i", "level": "(+2/+1)", "method": "Every value is calculated by DFT, and not measured, in our plane-wave PAW DFT code. Each is under its method's name: the screened hybrid HSE06; DD-r²SCAN, which is r²SCAN with a share of 1/ε∞ = 0.417 of unscreened exact exchange; the middle-range hybrid HISS; or plain r²SCAN, whose gap is too narrow. The cell has 144 sites, on r²SCAN's lattice, with one mean-value k-point and smooth cutoffs centred on 510 eV (HSE06 and HISS) and 570 eV (DD-r²SCAN and r²SCAN). Each charge's start came from a search of many sites, shapes and spins in r²SCAN and HSE06, on an earlier build. HSE06 relaxed those starts. To find two states that a downhill path joins, one charge's structure is then given the other charge and relaxed. Each method relaxed both states at those spins, and followed each along the line through the minima, with closed shells kept unpolarised. Lower electronic states were searched for at both minima's structures, and not at the other points. The points take a looser SCF tolerance than the default, which moved a test's energy by under 0.2 meV. Where the carrier leaves its orbital on the defect, the difference of the two curves is extended as a straight line. Levels have Kumagai and Oba's correction (Phys. Rev. B 89, 195205), and count from that method's own band edges. The ions beyond the cell are added, as a second vibration that a point charge displaces, to the relaxation energies, Huang–Rhys factors, light, barriers and cross-sections. Cross-sections follow Alkauskas, Yan and Van de Walle (Phys. Rev. B 90, 075202), on each method's anharmonic curves. All take HSE06's electron–phonon coupling with the bands within 26 meV of the edge, uncorrected for the cell's charge, and a point charge's Sommerfeld factor at HSE06's harmonic mean mass. That analysis is by our own code. There is no spin–orbit coupling, dispersion term, vibrational entropy or narrowing of the gap by vibrations.", "lab_check": {"result": "This kind missed most of the marks that were set before it was compared with measurements. Only its levels passed. The figures are HSE06's, mostly for Si, Ge and GaN, and no gate oxide or silicon nitride was checked.", "levels": "Passed in HSE06 and DD-r²SCAN, and missed in the other two. 55 of 57 were found, and missed by 0.13 eV on average (10% of the gap), and by up to 0.67. DD-r²SCAN's missed by 0.13, HISS's by 0.18 and r²SCAN's by 0.28. Differences within a host missed by 0.14 eV, which is 90% of their mean size, though those over 0.2 eV had the right sign in 93% of pairs. The only three in oxides (Ga₂O₃ and ZnO) were all about 0.4 eV too shallow (34 to 71% of their depth). HSE06's gaps of GaN and AlN are 8% too narrow, and the other hybrids' 5 to 16% too wide. Oxides' gaps may be further off.", "relaxation_energies": "Missed. 20 were too large by 0.17 eV on average (53% of the measured mean), as an offset and not a factor, and the other hybrids' were larger still. In GaN about 0.07 eV of that comes from how the measured ones are defined. Changes within a host were good to 28%, and those over 0.1 eV had the right sign in 96% of pairs. Ten phonon energies were 37% too low, largely as they leave out the ions beyond the cell.", "light": "Missed. All 16 energies were too low, by 0.45 eV on average (17%; DD-r²SCAN's missed by 12% and HISS's by 11%) and by up to 1.3 in ZnO, though changes over 0.2 eV within a host all had the right sign. Ten widths in GaN were within 11% on average, but their order was unreliable.", "cross_sections": "Missed badly. 30 of 44 got a value. The 16 that release under three times their relaxation energy were off by a median factor of 10, and by up to 10⁵. The other 14 were off by a median factor of about 6,000, and by up to 10¹⁰ or more, nearly all too low, as were all 7 at attractive centres.", "barriers": "Missed. The cross-sections' own had a value for only 11, which missed by 0.02 eV on average, or as much as their size. Of the 16 classical barriers on the curves, 8 were under 0.1 eV, and the rest were 0.12 to 2.3 eV. So a high barrier or a small cross-section here doesn't show that the real capture is slow."}, "known_error": "A random sample, of 69 levels of 25 defects, was repeated in HSE06 in a cell about twice as large, at one k-point. In gaps over 2 eV the levels moved by 0.3% of the gap on average, the relaxation energies by 1.5% of their mean and the barriers by 5% of theirs. In narrower gaps those were 1.3%, 7% and 27%, the last mostly in a few cases. Cross-sections typically moved under twofold, but at worst by over 10⁵ (in Ge). By the later, fuller set of those repeats, about one in nine distances between the minima, and one in seven Huang–Rhys factors, moved by 10% or more. Searching 26 crossings in all coordinates changed their barriers by about 20% of their mean, and lowered 5 by over 0.1 eV. In a small cell, VASP's HSE06 repeated 172 sums of the two relaxation energies to 0.3% of their mean in the wider gaps, and to 0.5% in the narrower. In one more it ended in another electronic state, and was 55% higher. A barrier that rests on an extended curve is rough. Searching 61 defects again, with three times the random moves, found a lower state at 7 of their 183 stable charges (4%).", "definitions": "Q is the mass-weighted distance along the straight line from the higher charge's minimum (x = 0) to the lower's (x = 1). A charge's relaxation energy is its energy at the other's structure above its own minimum. Its phonon energy is from the cell's curvature along Q about that minimum, and its Huang–Rhys factor counts the phonons in its relaxation. A barrier on the curves is the least classical energy at which the two states meet, with the carrier at its band's edge. Tunnelling or a crossing off the line can make a real activation energy far lower, and a repulsive centre's field adds to it. Marcus's is (released − λ)²/4λ, for the mean relaxation energy λ, where the two are within twofold. A capture is inverted if it releases more than the final charge's relaxation energy. Light's energies are vertical ones, between the level and that band's edge. They're given where they lie in the gap and both charges keep the carrier on the defect, and don't show that it glows. A width is at half height, for a Gaussian. It takes one vibration along the line for all those in the cell, and so is narrower than they would give wherever soft and stiff ones both take part. A cross-section is for direct capture by many phonons alone, into one final structure, and is the coefficient over √(3kT/m), with the density-of-states mass. It leaves out capture through excited or hydrogen-like states, other vibrations, Auger capture and light, so a real one can be far larger. The carrier is taken to be in its band, though many oxides trap holes by themselves. A host's atom between the sites, with an empty site beside it, has sometimes just swung aside by about 1 Å, with its bonds whole. A small v is a vacancy.", "notes_with_values_in_HSE06_unless_they_name_another_method": ["Some of these results are doubtful; see the notes after them."], "band_gap_eV": {"HSE06": 7.82, "DD-r²SCAN": 10.58, "HISS": 8.97, "r²SCAN": 6.61}, "level_above_valence_band_eV": {"HSE06": 0.48, "DD-r²SCAN": 2.68, "HISS": 1.2, "r²SCAN": -0.36}, "distance_between_the_minima_u½Å": {"HSE06": 13.34, "DD-r²SCAN": 8.51, "HISS": 13.54, "r²SCAN": 13.1}, "longest_move_of_an_atom_Å": {"HSE06": 2.14, "DD-r²SCAN": 1.44, "HISS": 2.13, "r²SCAN": 2.14}, "part_of_each_relaxation_energy_from_ions_beyond_the_cell_eV": 0.33, "states": [{"charge": 2, "net_spin_μB": 1, "structure_in_HSE06": "One O lies 0.91 Å from a 4-fold site of Si, with 1 C at 1.20 Å, 1 Si at 1.82 Å and 1 F at 2.31 Å. One F lies between the sites, with 2 Si at 1.69 to 1.79 Å. One C lies 0.31 Å from a 2-fold site of O, with 1 O at 1.20 Å and 1 Si at 1.91 Å. A 2-fold site of O is empty, 1.64 Å from the O, 1.02 Å from the F and 2.72 Å from the C. Of the host's other atoms, these have drawn together: Si–Si from 3.06 to 2.54 Å and Si–O from 3.53 to 1.96 Å.", "relaxation_energy_eV": {"HSE06": 0.39, "DD-r²SCAN": 1.03, "HISS": 0.61}, "phonon_energy_meV": {"DD-r²SCAN": 70}, "Huang_Rhys_factor": {"DD-r²SCAN": 13.0}}, {"charge": 1, "net_spin_μB": 0, "structure_in_HSE06": "One O lies between the sites, with 1 C at 1.22 Å, 4 Si at 2.55 to 3.01 Å and 7 O at 2.57 to 3.13 Å. One F lies on a 2-fold site of O, with 2 Si at 1.73 to 1.75 Å. One C lies on a 2-fold site of O, with 1 O at 1.22 Å and 2 Si at 1.87 to 1.88 Å. Only an atom's twelve nearest neighbours are counted, and others may be as near as the last.", "relaxation_energy_eV": {"HSE06": 4.38, "DD-r²SCAN": 3.6, "HISS": 4.41, "r²SCAN": 4.32}, "phonon_energy_meV": {"DD-r²SCAN": 76}, "Huang_Rhys_factor": {"DD-r²SCAN": 46.0}}], "electron_capture": {"reaction": "C_O–F_i(+2) + e⁻ → C_O–F_i(+1)", "centre": "attractive", "energy_released_eV": {"HSE06": 7.34, "DD-r²SCAN": 7.91, "HISS": 7.77, "r²SCAN": 6.97}, "barrier_on_the_curves_eV": {"DD-r²SCAN": "not found, as the level stops moving"}, "emitted_light_eV": {"HSE06": 2.96, "DD-r²SCAN": 4.31, "HISS": 3.36, "r²SCAN": 2.64}, "absorbed_light_that_frees_the_carrier_eV": {"HSE06": 7.73, "DD-r²SCAN": 8.93, "HISS": 8.38}}, "hole_capture": {"reaction": "C_O–F_i(+1) + h⁺ → C_O–F_i(+2)", "centre": "repulsive", "energy_released_eV": {"HSE06": 0.48, "DD-r²SCAN": 2.68, "HISS": 1.2, "r²SCAN": -0.36}, "emitted_light_eV": {"HSE06": 0.09, "DD-r²SCAN": 1.65, "HISS": 0.59}, "its_width_at_0_K_eV": {"DD-r²SCAN": 0.54}, "absorbed_light_that_frees_the_carrier_eV": {"HSE06": 4.86, "DD-r²SCAN": 6.27, "HISS": 5.61, "r²SCAN": 3.96}}, "agreement_between_methods": {"the_level_lies": {"in the gap's lower half": "HSE06, DD-r²SCAN and HISS", "outside the gap": "r²SCAN"}, "the_electron's_capture_is": {"inverted": "HSE06, DD-r²SCAN and HISS"}, "the_hole's_capture_is": {"inverted": "HSE06, DD-r²SCAN and HISS"}}, "atoms_in_HSE06": {"orbital_that_takes_the_carrier": "By Löwdin's projections at x = 0 and one k-point, which can make like atoms differ, it has 70% on C1 (mostly p) and 15% on O1 (mostly p), and 0% on the half of the atoms that is furthest from the defect.", "bonds_and_near_distances_that_change_most_Å_from_+2_to_+1": ["Si1–O2 1.958 → 3.545", "Si1–C1 2.743 → 1.869", "O1–Si1 1.816 → 2.545", "Si4–Si1 2.545 → 3.070", "Si5–O2 1.731 → 1.617", "Si4–O2 1.711 → 1.600"], "columns": "atom | place at x = 0, in Å from the defect's middle | move to x = 1, in Å | moments at x = 0 and 1, in μB | Bader charges likewise", "nearest_atoms": ["O1 | -0.34 0.61 0.12 | 0.92 1.92 0.20 | 0.18 0.00 | -1.32 -1.10", "F1 | 0.50 -1.53 0.35 | -0.34 0.38 -0.64 | 0.00 0.00 | -0.89 -0.91", "C1 | -0.38 1.78 -0.11 | 0.16 -0.12 0.12 | 0.61 0.00 | 0.52 -0.33", "Si1 | 0.49 -0.28 1.48 | -0.32 0.37 -0.53 | 0.03 0.00 | 3.33 3.19", "Si2 | 1.41 -2.31 -0.99 | -0.12 0.09 -0.08 | 0.00 0.00 | 3.34 3.35", "Si3 | -1.63 2.49 -1.36 | 0.12 -0.19 0.17 | 0.09 0.00 | 3.28 3.25", "O2 | 1.62 -1.18 2.80 | 0.61 -0.33 0.55 | 0.00 0.00 | -1.67 -1.67", "Si4 | 2.78 0.05 2.53 | -0.06 -0.21 0.10 | 0.00 0.00 | 3.33 3.35", "Si5 | 1.01 -1.94 4.23 | 0.13 -0.10 0.19 | 0.00 0.00 | 3.34 3.35"]}, "host_crystal": {"primitive_cell_Å": ["4.9192 0.0000 0.0000", "-2.4596 4.2602 0.0000", "0.0000 0.0000 5.4160"], "supercell_matrix": [[-2, 1, 0], [-2, -3, 0], [2, 1, 2]], "nearest_image_Å": 13, "means_over_directions_in_r²SCAN": {"optical_permittivity": 2.4, "static_permittivity": 4.5, "mean_longitudinal_optical_phonon_meV": 124}, "masses_of_one_band_and_valley_in_HSE06": {"electron": {"density_of_states": 0.49, "harmonic_mean": 0.49}, "hole": {"density_of_states": 4.2, "harmonic_mean": 3.0}}}, "notes_on_the_results": {"notes_with_values_in_HSE06_unless_they_name_another_method": ["This C_O–F_i(+2) lies 0.27 eV above the lowest that was found at that charge, which is no longer the defect as it's named. The level between the two charges' lowest states is at 0.75 eV from the valence band's edge.", "C_O–F_i(+2) is never the lowest charge among the forms that keep its name (a negative U), by at least 0.64 eV: +3 and +1 are equal at 1.16 eV from the valence band's edge.", "The search for starts, in HSE06 or r²SCAN, met a state well under its own lowest C_O–F_i(+2), at this charge or another, in which the host had rearranged further or another defect had formed. That state wasn't taken as a start.", "At the other charge's structure C_O–F_i(+1) has a lower electronic state than the one whose values are given: by 0.07 eV in HSE06 (net spin 0 μB), 0.42 eV in DD-r²SCAN (net spin 2 μB), 0.12 eV in HISS (net spin 0 μB) and 0.15 eV in r²SCAN (net spin 0 μB).", "In C_O–F_i(+1) an atom has taken another's site.", "In HSE06, HISS and r²SCAN some points on the line weren't obtained, so there are no curves.", "In DD-r²SCAN an atom ended over 0.25 Å from its start, so the values are for another structure than HSE06's.", "In DD-r²SCAN the level stops moving along the line before it reaches the conduction band. An excited state, which an extended curve may follow, or other motions could still take it there, so this doesn't show that electrons are captured slowly.", "In DD-r²SCAN a curve has a hump between the minima, so the straight line is a poor path, and its barriers, phonon energies and cross-sections may be far off.", "In r²SCAN the level lies outside the gap, so one of the two charges would give up its carrier to a band.", "A level that involves a strongly relaxed state can depend on the cell. "]}, "run_times": ["HSE06 relaxation and search for lower electronic states in our DFT code, 3 runs (145 atoms): 16 to 27 s each on one H100.", "HSE06 in our DFT code: both charges' relaxations, the points of both curves, and the searches for lower electronic states (145 atoms): 180 s on one H100.", "HSE06 relaxation of the perfect supercell, and band edges in the primitive cell, in our DFT code (144 atoms): 15 s on one H200.", "HSE06 electron–phonon couplings with the band edges in our DFT code (145 atoms): 54 s on one H100.", "DD-r²SCAN in our DFT code: both charges' relaxations, the points of both curves, and the searches for lower electronic states (145 atoms): 367 s on one H100.", "DD-r²SCAN relaxation of the perfect supercell, and band edges in the primitive cell, in our DFT code (144 atoms): 16 s on one H200.", "HISS in our DFT code: both charges' relaxations, the points of both curves, and the searches for lower electronic states (145 atoms): 289 s on one H100.", "HISS relaxation of the perfect supercell, and band edges in the primitive cell, in our DFT code (144 atoms): 24 s on one H200.", "r²SCAN in our DFT code: both charges' relaxations, the points of both curves, and the searches for lower electronic states (145 atoms): 1,248 s on 32 vCPUs (Intel Xeon).", "r²SCAN relaxation of the perfect supercell, and band edges in the primitive cell, in our DFT code (144 atoms): 10 s on 32 vCPUs (AMD EPYC)."]}